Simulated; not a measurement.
{"formula": "Er2MgSe4", "space_group": "Fd-3m", "property": "point defect", "of": {"defect": "Al on Mg's site"}, "method": {"name": "HSE06 supercell at one k-point, with the atoms held where r²SCAN+rVV10 left them after a search in PBEsol, and corrected for its size", "program": "VASP 6.6.1, with our DFT code for the band gap and the permittivities, and pydefect 0.10.1 for the correction"}, "notes": ["Charges from +1 to −1 were calculated, in a supercell of 56 atoms whose images lie 11.5 Å apart. There, at one mean-value k-point, away from Γ, VASP relaxed nine defect structures with PBEsol, and then, with r²SCAN+rVV10, the best at each charge that the defect held. A relaxation stops, often at its first step in the second functional, once it is predicted to gain under 4 meV more in the first or 8 meV in the second, and that gain is counted. One that runs out of steps may have up to 50 meV left. The size correction (after Kumagai and Oba) uses a static permittivity of 12.3.", "Only the nearest neighbours are listed, so longer bonds may be left out.", "A shallow level's depth isn't the hybrid's own, since the model takes its mass and permittivity from the study in r²SCAN.", "The remaining notes are on the crystal's structure and ground state.", "Er is calculated as trivalent, with its 4f electrons held in the core, so their moment and levels are left out. Its PAW file is pslibrary's, regenerated with an added f projector that was set by agreement with VASP.", "The gap in r²SCAN+rVV10 is typically 20 to 30% too narrow, by our tests."], "caution": "Some of these results are doubtful; see the notes after them.", "values": {"host_band_gap_eV": 2.18, "stable_charges": [1, 0], "transition_levels": [{"charges": "+1/0", "above_valence_band_eV": 2.15, "below_conduction_band_eV": 0.03, "kind": "shallow donor"}]}, "structure": {"origin_choice": 2, "cell": {"a": 11.488}, "sites": [["Er", "16c", 0, 0, 0], ["Mg", "8b", 0.375, 0.375, 0.375], ["Se", "32e", 0.2452, 0.2452, 0.2452]], "relaxed_in": "r²SCAN+rVV10", "starting_structure": "a calculated one from the Materials Project"}, "ground_state": {"method": "r²SCAN+rVV10", "program": "our DFT code", "energy_above_hull_meV_per_atom": 4, "magnetic_order_without_4f_moments": "none"}, "notes_on_the_results": {"notes": ["VASP then ran HSE06 on three of the defect's structures and on the perfect cell, with the atoms held. Those are the states that were stable in r²SCAN or might become so, and the hybrid hasn't tested any other charge. The valence-band top is the perfect cell's highest level, moved by r²SCAN's step from its k-point to the true top, and the gap of 2.2 eV is HSE06's by our DFT code. The 4f electrons of Er are held in the core, so any band edge, level or trapping that they would bring is left out.", "As the Fermi level rises through the gap, the defect's charge goes from +1 to 0. (+1/0) is shallow: no deeper state of its electron was found, and a hydrogen-like model with a calculated band mass of 0.38 free-electron masses binds it by roughly 0.034 eV. No negative state was found to be stable in the gap (though the crossing (+1/−1) lies only 0.16 eV inside the conduction band).", "Counting from the valence-band top, the study from r²SCAN+rVV10's energies, in the same gap, has (+1/0) shallow, about 0.034 eV from the conduction-band bottom by a hydrogen-like model.", "At a charge of +1, it has 4 Se at 2.44 Å, where Mg had 4 Se at 2.58 Å.", "At a charge of −1 the extra electrons spread widely from each of the search's usual starting structures that settled in PBEsol, whose conduction band lies too low. So three distorted starting structures were relaxed again at a k-point where that band lies 0.70 eV higher. None gave a settled structure with those electrons localised in the gap. A DX centre isn't ruled out.", "The remaining notes are on the crystal's structure and ground state.", "Learned potentials relaxed some other structures of this formula and put them higher, and DFT didn't calculate them, so one may still be lower."], "on_the_method": {"known_error": "Twenty donors' levels were 0.13 eV from measured ones on average, but the eight deeper than 0.1 eV were 0.3 off and the worst 1.2."}}, "run_times": {"this_property": ["Our DFT code, r²SCAN single point, 2 runs (14 atoms): 7 s (3×3×3 k-mesh) and 19 s (5×5×5 k-mesh) on 4 vCPUs.", "Our DFT code, r²SCAN single point with band energies, 3 runs (14 atoms): from 10 s (3×3×3 k-mesh, bands at 2 k-points) to 14 s (3×3×3 k-mesh, bands at 22 k-points) on 4 vCPUs, summing to 36 s.", "Our DFT code, HSE06 single point (14 atoms, 3×3×3 k-mesh): 22 s on 16 vCPUs (AMD EPYC).", "Our DFT code, r²SCAN DFPT Γ-point phonons, permittivity and Born charges with their ground state (14 atoms, 4×4×4 k-mesh, 6×6×6 k-mesh for the field's response in a reduced basis): 4.2 min on 16 vCPUs (AMD EPYC).", "pydefect, finite-size charge corrections, 11 runs: 2 to 3 s each on 4 vCPUs, summing to 24 s.", "Its runs, timed or not, include those on the perfect crystal, and the semilocal search for the defect's structures."]}}